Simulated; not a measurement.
{"formula": "ZrNb2Ru3", "space_group": "P4/mmm", "property": "plasma frequency and Fermi velocity", "method": {"name": "r²SCAN", "program": "The DFT code and BoltzTraP2 26.3.1", "known_error": "In our tests on 28 metals, its plasma frequencies missed the measured ones by 13% in the median and were mostly too high, most of all in the magnets Fe and FeSn, at 1.7 and 2.6 times the measured."}, "notes": ["BoltzTraP2 interpolated the bands from 1265 irreducible k-points. The sums over the Fermi surface are at 300 K, without spin–orbit coupling. The plasma frequency is Drude's, unscreened. All electrons are taken to have one mean free path λ, which isn't calculated. Correlations that make electrons heavier are left out.", "These are the figures of the magnetic order that is given, and can change much with that order."], "caution": "The crystal's structure or ground state is in some doubt; see the notes after the results.", "values": {"plasma_frequency_eV": 4.77, "rms_fermi_velocity_1e5_m_per_s": 3.97, "resistivity_times_mean_free_path_1e-16_ohm_m2": 9.67, "lowest_plasma_frequency_eV": 4.29, "highest_plasma_frequency_eV": 4.99, "resistivity_times_mean_free_path_along_best_axis_1e-16_ohm_m2": 8.74, "resistivity_times_mean_free_path_along_worst_axis_1e-16_ohm_m2": 12.3, "spin_polarisation_of_current_percent": 6}, "structure": {"cell": {"a": 3.175, "c": 9.707}, "sites": [["Zr", "1a", 0, 0, 0], ["Nb", "2g", 0, 0, 0.3366], ["Ru", "1d", 0.5, 0.5, 0.5], ["Ru", "2h", 0.5, 0.5, 0.1766]], "relaxed_in": "r²SCAN", "starting_structure": "a calculated one from the Alexandria database"}, "ground_state": {"method": "r²SCAN", "program": "dft", "energy_above_hull_meV_per_atom": 72, "magnetic_order": "ferromagnetic"}, "notes_on_the_results": {"notes": ["The plasma frequency is 4.99 eV in the ab plane and 4.29 along c, with a root mean square of 4.77.", "The resistivity times λ is 8.74 × 10⁻¹⁶ Ω m² in the ab plane and 12.3 along c, with a harmonic mean of 9.67.", "The mean plasma frequency is 3.47 eV for the majority spin and 3.27 eV for the minority spin, which add in squares. In these sums the two spins have 0.69 and 0.21 states per eV and atom, with root-mean-square velocities of 3.30 and 5.63 × 10⁵ m/s. With one relaxation time, the current's spin polarisation is 6%, in favour of the majority spin.", "The remaining notes are on the crystal's structure and ground state.", "DFT often gives a metal weak moments that the real one lacks, so this one's may not be real.", "The ground state leaves out spin–orbit coupling, which is strong on Ru, and can change or remove the moments, and with them the order and any gap."]}, "run_times": {"this_property": ["r²SCAN single point with band energies (6 atoms, 968 k-points, bands at 84 k-points, spin-polarised): 25 s on 4 vCPUs (AMD EPYC).", "r²SCAN single point with band energies, 7 runs (6 atoms, 968 k-points, spin-polarised): from 12 s (bands at 320 k-points) to 18 s (bands at 632 k-points) on 16 vCPUs (AMD EPYC), summing to 1.7 min.", "BoltzTraP2, band interpolation and Boltzmann transport, 4 runs (6 atoms): from 10 s (17 bands, 84 irreducible k-points) to 30 s (19 bands, 1,265 irreducible k-points) on 4 vCPUs (AMD EPYC), summing to 64 s.", "Together these used 34 vCPU-minutes."]}}